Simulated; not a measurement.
{"series": "Core levels after adsorption of compounds of Hf on bare Ge(100), with buckled dimers (p(2×2))", "what_changes": "the ligands", "about": "These values are gathered from the members' own records, and the series may have further members that aren't given here. A pair of members is compared in the methods that have both. The methods disagree on it if two put it in opposite orders, each by more than any stated margin, and it's otherwise too close to tell if one is within that margin. Signs are counted likewise. A percentage is null where the mean size is within the margin. Agreement between methods doesn't show that they're right.", "quantities": [{"quantity": "Hf 4f7/2 binding energy from the clean face's vacuum level, in eV", "methods_and_checks": ["Plane-wave PAW DFT in VASP 6.6.1, as the difference of total energies with and without a core hole, corrected on a surface for the hole's periodic images. Each functional takes the same structure, which r²SCAN+rVV10 in our DFT code relaxed, mostly from a learned potential's proposal. Each element's binding energies are tied to one measured line, so the functionals' agreement on their size shows little, and it's their changes between members that test them. The runs have a frozen core, and on our test molecules r²SCAN's 2p shifts of Al, Si, P and S were on average 6 to 7% larger than all-electron PySCF's, by up to 0.6 eV, and some metals' were off by as large a share or more. A small shift whose initial- and final-state parts nearly cancel can be off by a larger one. A member with unlike atoms of an element gives the sort that its note names. Unless the quantity names an element, that atom can be of another element from one member to the next, as the one that binds comes first. Outside metals each face has its own zero, its vacuum level, so a change of binding energy between faces includes that of their potentials, and spectra wouldn't show it as it stands. Members can differ in their site and coverage, and their own records have the known errors."], "members": [{"member": "HfCl4", "note": "4f7/2 of Hf in HfCl4, bonded to 4 Cl, and to Ge of the surface; its own record has a doubt; its sort is unchecked against measurements. Its energy was slow to settle, probably as electrons drifted into a level that the hole pulls down, so every functional's value may include some or all of that transfer.", "r²SCAN": 21.46, "HSE06": 21.4, "PBEsol": 21.08}, {"member": "HfI4", "note": "4f7/2 of Hf in HfI4, bonded to 4 I, and to Ge of the surface; its own record has a doubt; its sort is unchecked against measurements. Its energy was slow to settle, probably as electrons drifted into a level that the hole pulls down, so every functional's value may include some or all of that transfer.", "r²SCAN": 21.5, "HSE06": 21.52, "PBEsol": 21.11}, {"member": "Hf(NMe2)4", "note": "4f7/2 of Hf in Hf(NMe2)4, bonded to 4 N, and to 2 Ge of the surface; its own record has a doubt; its sort is unchecked against measurements. Its energy was slow to settle, probably as electrons drifted into a level that the hole pulls down, so every functional's value may include some or all of that transfer.", "HSE06": 21.0, "PBEsol": 20.66}, {"member": "HfCp(NMe2)3", "note": "4f7/2 of Hf in HfCp(NMe2)3, bonded to 3 N and 5 C, and to Ge of the surface; its own record has a doubt; its sort is unchecked against measurements. Its energy was slow to settle, probably as electrons drifted into a level that the hole pulls down, so every functional's value may include some or all of that transfer.", "HSE06": 21.23, "PBEsol": 20.91}]}, {"quantity": "shift of the named atom's line from the free molecule's, in eV", "methods_and_checks": ["Plane-wave PAW DFT in VASP 6.6.1, as the difference of total energies with and without a core hole, corrected on a surface for the hole's periodic images. Each functional takes the same structure, which r²SCAN+rVV10 in our DFT code relaxed, mostly from a learned potential's proposal. Each element's binding energies are tied to one measured line, so the functionals' agreement on their size shows little, and it's their changes between members that test them. The runs have a frozen core, and on our test molecules r²SCAN's 2p shifts of Al, Si, P and S were on average 6 to 7% larger than all-electron PySCF's, by up to 0.6 eV, and some metals' were off by as large a share or more. A small shift whose initial- and final-state parts nearly cancel can be off by a larger one. A member with unlike atoms of an element gives the sort that its note names. Unless the quantity names an element, that atom can be of another element from one member to the next, as the one that binds comes first. Outside metals each face has its own zero, its vacuum level, so a change of binding energy between faces includes that of their potentials, and spectra wouldn't show it as it stands. Members can differ in their site and coverage, and their own records have the known errors."], "members": [{"member": "HfCl4", "note": "4f7/2 of Hf in HfCl4, bonded to 4 Cl, and to Ge of the surface; counted from free HfCl4's Hf bonded to 4 Cl; its own record has a doubt; its sort is unchecked against measurements. Its energy was slow to settle, probably as electrons drifted into a level that the hole pulls down, so every functional's value may include some or all of that transfer.", "r²SCAN": -2.81, "HSE06": -2.86, "PBEsol": -2.81}, {"member": "HfI4", "note": "4f7/2 of Hf in HfI4, bonded to 4 I, and to Ge of the surface; counted from free HfI4's Hf bonded to 4 I; its own record has a doubt; its sort is unchecked against measurements. Its energy was slow to settle, probably as electrons drifted into a level that the hole pulls down, so every functional's value may include some or all of that transfer.", "r²SCAN": -1.8, "HSE06": -1.82, "PBEsol": -1.84}, {"member": "Hf(NMe2)4", "note": "4f7/2 of Hf in Hf(NMe2)4, bonded to 4 N, and to 2 Ge of the surface; counted from free Hf(NMe2)4's Hf bonded to 4 N; its own record has a doubt; its sort is unchecked against measurements. Its energy was slow to settle, probably as electrons drifted into a level that the hole pulls down, so every functional's value may include some or all of that transfer.", "HSE06": 0.81, "PBEsol": 0.74}, {"member": "HfCp(NMe2)3", "note": "4f7/2 of Hf in HfCp(NMe2)3, bonded to 3 N and 5 C, and to Ge of the surface; counted from free HfCp(NMe2)3's Hf bonded to 3 N and 5 C; its own record has a doubt; its sort is unchecked against measurements. Its energy was slow to settle, probably as electrons drifted into a level that the hole pulls down, so every functional's value may include some or all of that transfer.", "HSE06": 0.84, "PBEsol": 0.74}]}, {"quantity": "shift from the substrate's own line, of a surface atom that the species has changed, in eV", "methods_and_checks": ["Plane-wave PAW DFT in VASP 6.6.1, as the difference of total energies with and without a core hole, corrected on a surface for the hole's periodic images. Each functional takes the same structure, which r²SCAN+rVV10 in our DFT code relaxed, mostly from a learned potential's proposal. Each element's binding energies are tied to one measured line, so the functionals' agreement on their size shows little, and it's their changes between members that test them. The runs have a frozen core, and on our test molecules r²SCAN's 2p shifts of Al, Si, P and S were on average 6 to 7% larger than all-electron PySCF's, by up to 0.6 eV, and some metals' were off by as large a share or more. A small shift whose initial- and final-state parts nearly cancel can be off by a larger one. A member with unlike atoms of an element gives the sort that its note names. Unless the quantity names an element, that atom can be of another element from one member to the next, as the one that binds comes first. Outside metals each face has its own zero, its vacuum level, so a change of binding energy between faces includes that of their potentials, and spectra wouldn't show it as it stands. Members can differ in their site and coverage, and their own records have the known errors."], "members": [{"member": "HfCl4", "note": "3d5/2 of surface Ge bonded to 3 Ge, and to Cl of the species; its sort is unchecked against measurements", "r²SCAN": 0.45, "HSE06": 0.53, "PBEsol": 0.39}, {"member": "HfI4", "note": "3d5/2 of surface Ge bonded to 3 Ge, and to Hf of the species; its sort is unchecked against measurements", "r²SCAN": -0.25, "HSE06": -0.2, "PBEsol": -0.25}, {"member": "Hf(NMe2)4", "note": "3d5/2 of surface Ge bonded to 3 Ge, and to N of the species; its sort is unchecked against measurements", "r²SCAN": 0.17, "HSE06": 0.2, "PBEsol": 0.14}, {"member": "HfCp(NMe2)3", "note": "3d5/2 of surface Ge bonded to 3 Ge, and to N of the species; its own record has a doubt; its sort is unchecked against measurements", "r²SCAN": 0.3, "HSE06": 0.35, "PBEsol": 0.23}], "agreement": {"margin": 0.1, "all methods": {"on_each_member's_sign": {"agree": 4, "disagree": 0}, "on_each_pair's_order": {"agree": 5, "disagree": 0, "too_close_to_tell": 1}}, "HSE06 against r²SCAN": {"on_each_member's_sign": {"agree": 4, "disagree": 0}, "on_each_pair's_order": {"agree": 6, "disagree": 0}, "mean_difference": 0.0525, "mean_absolute_difference_as_percent_of_the_mean_size": 17.9, "mean_absolute_difference_in_changes_between_members_as_percent_of_their_mean_size": 6.7}, "PBEsol against r²SCAN": {"on_each_member's_sign": {"agree": 4, "disagree": 0}, "on_each_pair's_order": {"agree": 5, "disagree": 0, "too_close_to_tell": 1}, "mean_difference": -0.04, "mean_absolute_difference_as_percent_of_the_mean_size": 13.7, "mean_absolute_difference_in_changes_between_members_as_percent_of_their_mean_size": 10.8}}}, {"quantity": "N 1s binding energy from the clean face's vacuum level, in eV", "methods_and_checks": ["Plane-wave PAW DFT in VASP 6.6.1, as the difference of total energies with and without a core hole, corrected on a surface for the hole's periodic images. Each functional takes the same structure, which r²SCAN+rVV10 in our DFT code relaxed, mostly from a learned potential's proposal. Each element's binding energies are tied to one measured line, so the functionals' agreement on their size shows little, and it's their changes between members that test them. The runs have a frozen core, and on our test molecules r²SCAN's 2p shifts of Al, Si, P and S were on average 6 to 7% larger than all-electron PySCF's, by up to 0.6 eV, and some metals' were off by as large a share or more. A small shift whose initial- and final-state parts nearly cancel can be off by a larger one. A member with unlike atoms of an element gives the sort that its note names. Unless the quantity names an element, that atom can be of another element from one member to the next, as the one that binds comes first. Outside metals each face has its own zero, its vacuum level, so a change of binding energy between faces includes that of their potentials, and spectra wouldn't show it as it stands. Members can differ in their site and coverage, and their own records have the known errors."], "members": [{"member": "Hf(NMe2)4", "note": "1s of N in Hf(NMe2)4, bonded to 2 C and Hf, and to Ge of the surface; its sort is unchecked against measurements", "r²SCAN": 403.74, "HSE06": 403.76, "PBEsol": 403.82}, {"member": "HfCp(NMe2)3", "note": "1s of N in HfCp(NMe2)3, bonded to 2 C and Hf, and to Ge of the surface; its own record has a doubt; its sort is unchecked against measurements", "r²SCAN": 403.83, "HSE06": 403.86, "PBEsol": 403.88}], "agreement": {"margin": 0.1, "all methods": {"on_each_member's_sign": {"agree": 2, "disagree": 0}, "on_each_pair's_order": {"agree": 0, "disagree": 0, "too_close_to_tell": 1}}, "HSE06 against r²SCAN": {"on_each_member's_sign": {"agree": 2, "disagree": 0}, "on_each_pair's_order": {"agree": 0, "disagree": 0, "too_close_to_tell": 1}, "mean_difference": 0.025, "mean_absolute_difference_as_percent_of_the_mean_size": 0.0, "mean_absolute_difference_in_changes_between_members_as_percent_of_their_mean_size": null}, "PBEsol against r²SCAN": {"on_each_member's_sign": {"agree": 2, "disagree": 0}, "on_each_pair's_order": {"agree": 0, "disagree": 0, "too_close_to_tell": 1}, "mean_difference": 0.065, "mean_absolute_difference_as_percent_of_the_mean_size": 0.0, "mean_absolute_difference_in_changes_between_members_as_percent_of_their_mean_size": null}}}, {"quantity": "C 1s binding energy from the clean face's vacuum level, in eV", "methods_and_checks": ["Plane-wave PAW DFT in VASP 6.6.1, as the difference of total energies with and without a core hole, corrected on a surface for the hole's periodic images. Each functional takes the same structure, which r²SCAN+rVV10 in our DFT code relaxed, mostly from a learned potential's proposal. Each element's binding energies are tied to one measured line, so the functionals' agreement on their size shows little, and it's their changes between members that test them. The runs have a frozen core, and on our test molecules r²SCAN's 2p shifts of Al, Si, P and S were on average 6 to 7% larger than all-electron PySCF's, by up to 0.6 eV, and some metals' were off by as large a share or more. A small shift whose initial- and final-state parts nearly cancel can be off by a larger one. A member with unlike atoms of an element gives the sort that its note names. Unless the quantity names an element, that atom can be of another element from one member to the next, as the one that binds comes first. Outside metals each face has its own zero, its vacuum level, so a change of binding energy between faces includes that of their potentials, and spectra wouldn't show it as it stands. Members can differ in their site and coverage, and their own records have the known errors."], "members": [{"member": "Hf(NMe2)4", "note": "1s of C in Hf(NMe2)4, bonded to 3 H and N; its sort is unchecked against measurements", "r²SCAN": 290.92, "HSE06": 290.87, "PBEsol": 290.86}, {"member": "HfCp(NMe2)3", "note": "1s of C in HfCp(NMe2)3, bonded to 3 H and N; its own record has a doubt; its sort is unchecked against measurements", "r²SCAN": 290.52, "HSE06": 290.53, "PBEsol": 290.35}], "agreement": {"margin": 0.1, "all methods": {"on_each_member's_sign": {"agree": 2, "disagree": 0}, "on_each_pair's_order": {"agree": 1, "disagree": 0}}, "HSE06 against r²SCAN": {"on_each_member's_sign": {"agree": 2, "disagree": 0}, "on_each_pair's_order": {"agree": 1, "disagree": 0}, "mean_difference": -0.02, "mean_absolute_difference_as_percent_of_the_mean_size": 0.0, "mean_absolute_difference_in_changes_between_members_as_percent_of_their_mean_size": 15.0}, "PBEsol against r²SCAN": {"on_each_member's_sign": {"agree": 2, "disagree": 0}, "on_each_pair's_order": {"agree": 1, "disagree": 0}, "mean_difference": -0.115, "mean_absolute_difference_as_percent_of_the_mean_size": 0.0, "mean_absolute_difference_in_changes_between_members_as_percent_of_their_mean_size": 27.5}}}]}